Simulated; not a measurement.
{"formula": "Ni7Si3", "space_group": "C2/m", "property": "Bader charges", "method": {"name": "r²SCAN, with Bader's analysis of the density", "program": "our DFT code", "known_error": "In our tests on over 100 crystals, our DFT code's and VASP's mean charges of an element differed by 0.01 e in the median, and by about 0.3 e at most, in perchlorates, where our DFT code's match a calculation with all the electrons."}, "notes": ["Sites are numbered by element in the order of the structure's list, and are given only where an element's atoms differ by 0.05 e or more.", "A Bader charge is not an oxidation state: in a salt it's usually smaller, and in an alloy it also counts how the atoms share the space.", "Our own script averages the atoms' charges, and gives any maximum of the density on a bond between two like atoms of a non-metal or metalloid to those atoms.", "Electrons between the atoms, as in an electride, count as an atom's unless the density has a maximum there."], "values": {"mean_charges_e": {"Ni": -0.24, "Si": 0.56}, "charges_of_unlike_sites_e": {"Ni1": -0.28, "Ni2": -0.31, "Ni3": -0.21, "Ni4": -0.19}, "mean_basin_volumes_Å3": {"Ni": 10.7, "Si": 10.3}}, "structure": {"cell": {"a": 12.274, "b": 3.639, "c": 4.881, "beta": 103.72}, "sites": [["Ni", "2a", 0, 0, 0], ["Ni", "4i", 0.2067, 0, 0.6419], ["Ni", "4i", 0.3784, 0, 0.1253], ["Ni", "4i", 0.4162, 0, 0.6503], ["Si", "2c", 0, 0, 0.5], ["Si", "4i", 0.191, 0, 0.1609]], "relaxed_in": "r²SCAN", "starting_structure": "a calculated one from the Alexandria database"}, "ground_state": {"method": "r²SCAN", "program": "our DFT code", "energy_above_hull_meV_per_atom": 32, "magnetic_order": "none"}, "run_times": {"this_property": ["Our DFT code, r²SCAN single point with Bader charges (10 atoms, 800 k-points): 20 s on 16 vCPUs (AMD EPYC)."]}}